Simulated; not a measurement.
{"formula": "Cs3Bi2I6Cl3", "space_group": "P-3m1", "property": "relaxed structure and ground state", "method": {"name": "r²SCAN0", "program": "dft", "in_general": "The crystal is relaxed with density functional theory in a plane-wave PAW code, using r²SCAN0, a hybrid of r²SCAN with a quarter of exact exchange, with spin. DFT starts from a learned potential's guess (PET-MAD or PET-OMat) where that lies near the starting structure, and from the starting structure too where the guess goes far. A few collinear magnetic orders are tried wherever a moment survives, and the relaxation keeps the starting symmetry unless such an order lowers it. All this is at 0 K, for perfectly ordered crystals, without zero-point energy, spin–orbit coupling, a Hubbard U or long-range dispersion forces. Here r²SCAN relaxes each crystal first and searches its magnetic orders. r²SCAN0 then relaxes it again on a coarser k-mesh, and its energy is corrected to the usual mesh by the change that r²SCAN shows between the two. In HSE06, where we tested it, that leaves an error of about 2 meV per atom in an insulator, and up to 20 in a metal. Where both functionals give a crystal no moments and a gap of over 0.15 eV, and r²SCAN shows that the coarser mesh displaces its structure, that is corrected in the same way.", "caveats": ["Here k is in the reciprocal axes of the conventional cell. r²SCAN0 is meant for wide gaps. In our tests, those that it put under 5 eV were 0.8 eV too wide on average.", "Spin–orbit coupling, which is left out, may narrow this gap. In our tests on 266 insulators with bismuth, pooled over methods from PBE and r²SCAN to hybrids and G₀W₀, it took 0.45 eV off the gap in the median, and up to 1.7."]}, "values": {"volume_Å3_per_atom": 43.13, "density_g_per_cm3": 4.63, "formation_energy_eV_per_atom": -1.329, "band_gap_eV": 3.62, "least_direct_gap_eV": 3.65, "magnetic_order": "none"}, "structure": {"cell": {"a": 8.321, "c": 10.068}, "sites": [["Cs", "1a", 0, 0, 0], ["Cs", "2d", "1/3", "2/3", 0.3086], ["Bi", "2d", "1/3", "2/3", 0.8363], ["I", "6i", 0.1655, 0.8345, 0.6741], ["Cl", "3e", 0.5, 0, 0]], "relaxed_in": "r²SCAN0", "starting_structure": "a calculated one, made by putting other elements into a structure from the Materials Project or the Crystallography Open Database and relaxing it with the learned potential PET-OMat", "before_relaxation": {"space_group": "P-3m1", "cell": {"a": 8.418, "c": 10.367}, "sites": [["Cs", "1a", 0, 0, 0], ["Cs", "2d", "1/3", "2/3", 0.3162], ["Bi", "2d", "1/3", "2/3", 0.8423], ["I", "6i", 0.1659, 0.8341, 0.679], ["Cl", "3e", 0.5, 0, 0]]}}, "notes_on_the_results": {"notes": ["Relaxed Cs₃Bi₂I₆Cl₃: space group P-3m1, 14 atoms in the primitive cell, 43.13 Å³ per atom, 4.63 g/cm³", "Neighbours: Cs1 has 6 I at 4.06 Å and 6 Cl at 4.16 Å [CsI₆Cl₆ cuboctahedron]. Cs2 has 3 Cl at 3.93 Å and 9 I (6 at 4.16 and 3 at 4.40 Å) [CsCl₃I₉ cuboctahedron]. Bi has 3 Cl at 2.91 Å and 3 I at 2.92 Å. I has 1 Bi at 2.92 Å and 4 Cs (1 at 4.06, 2 at 4.16 and 1 at 4.40 Å). Cl has 2 Bi at 2.91 Å (180° apart) and 4 Cs (2 at 3.93 and 2 at 4.16 Å).", "Formation energy: −1.329 eV per atom, from bcc Cs (space group Im-3m), rhombohedral Bi (space group R-3m), solid I₂ (space group Cmce) and Cl₂ molecules.", "Magnetism: no moments.", "r²SCAN had relaxed the crystal to 43.54 Å³ per atom.", "Band gap (r²SCAN0): 3.62 eV, indirect, from a point near k = (0.13, 0, 0) to Γ. At their nearest, the two edges' k-points lie 0.12 Å⁻¹ apart. The least direct gap is 3.65 eV, at Γ. Spin–orbit coupling, which is left out, may narrow this gap. In our tests on 266 insulators with bismuth, pooled over methods from PBE and r²SCAN to hybrids and G₀W₀, it took 0.45 eV off the gap in the median, and up to 1.7. On this structure r²SCAN's gap is 2.42 eV, and its least direct gap is 2.44 eV. Here k is in the reciprocal axes of the conventional cell. r²SCAN0 is meant for wide gaps. In our tests, those that it put under 5 eV were 0.8 eV too wide on average."]}, "run_times": {"this_calculation": ["The learned potential PET-MAD, first guess at the structure, which DFT may not use (14 atoms): 13 s on 4 vCPUs (Intel Xeon).", "r²SCAN single point, 3 runs (14 atoms): from 13 s (18 k-points) to 24 s (18 k-points, spin-polarised) on 4 vCPUs (AMD EPYC), summing to 57 s.", "r²SCAN relaxation (14 atoms, 18 k-points, 7 steps): 41 s on 4 vCPUs (Intel Xeon).", "r²SCAN relaxation (14 atoms, 100 k-points, 2 steps): 11 s on 16 vCPUs (AMD EPYC).", "r²SCAN0 relaxation (14 atoms, 18 k-points, 5 steps): 2.9 min on 16 vCPUs (Intel Xeon).", "r²SCAN single point with band energies (14 atoms, 18 k-points, bands at 35 k-points): 10 s on 16 vCPUs (Intel Xeon).", "r²SCAN single point with band energies, 2 runs (14 atoms, 18 k-points): 13 s (bands at 21 k-points) and 15 s (bands at 19 k-points) on 4 vCPUs (AMD EPYC).", "r²SCAN0 single point with band energies (14 atoms, 18 k-points, bands at 1 k-point): 2.0 min on 16 vCPUs (Intel Xeon).", "Together these used 94 vCPU-minutes."]}}